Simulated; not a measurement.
{"formula": "Na2TlPbCl6", "space_group": "R3", "property": "Bader charges", "method": {"name": "r²SCAN+rVV10, with Bader's analysis of the density", "program": "our DFT code", "known_error": "In our tests on over 100 crystals, our DFT code's and VASP's mean charges of an element differed by 0.01 e in the median, and by about 0.3 e at most, in perchlorates, where our DFT code's match a calculation with all the electrons."}, "notes": ["A Bader charge is not an oxidation state: in a salt it's usually smaller, and in an alloy it also counts how the atoms share the space.", "Our own script averages the atoms' charges, and gives any maximum of the density on a bond between two like atoms of a non-metal or metalloid to those atoms.", "The values leave out spin–orbit coupling.", "The remaining notes are on the crystal's structure and ground state.", "r²SCAN+rVV10 can choose the wrong magnetic order, or give one to a crystal that really has none."], "caution": "The crystal's structure or ground state is in some doubt; see the notes after the results.", "structure": {"cell": {"a": 7.1, "c": 18.84}, "sites": [["Na", "3a", 0, 0, 0], ["Na", "3a", 0, 0, 0.4997], ["Tl", "3a", 0, 0, 0.2012], ["Pb", "3a", 0, 0, 0.7019], ["Cl", "9b", 0.0127, 0.3095, 0.5976], ["Cl", "9b", 0.021, 0.7114, 0.0979]], "relaxed_in": "r²SCAN+rVV10", "starting_structure": "a calculated one from the Alexandria database"}, "values": {"mean_charges_e": {"Na": 0.88, "Tl": 1.04, "Pb": 1.34, "Cl": -0.69}, "mean_basin_volumes_Å3": {"Na": 9.1, "Tl": 24.3, "Pb": 24.7, "Cl": 33.9}}, "ground_state": {"method": "r²SCAN+rVV10", "program": "our DFT code", "energy_above_hull_meV_per_atom": 85, "magnetic_order": "antiferromagnetic"}, "notes_on_the_results": {"notes": ["The remaining notes are on the crystal's structure and ground state.", "In r²SCAN+rVV10, a gap as narrow as this crystal's is often half the real one, or less."]}, "run_times": {"this_property": ["Our DFT code, r²SCAN+rVV10 single point with Bader charges (20 atoms, 200 k-points, spin-polarised): 1.7 min on 16 vCPUs (Intel Xeon)."]}}